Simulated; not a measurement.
{"material": "amorphous SiO₂/largely crystalline HfO₂ with an oxide layer of 50% Li and 50% Ta", "family": "dipole layers between amorphous silica and largely crystalline hafnia", "design": {"dopant": "Li", "codopant": "Ta", "share": 50}, "added_cations_1e14_per_cm2": {"Li": 3.63, "Ta": 3.63}, "method": "Learned potentials made this structure. NEP89 quenched the two films, and PET-MAD relaxed them, and then, with every mass set to 25 u, melted the middle of the stack at 5000 K, held it at 3200 K for 4.5 ps, cooled it to 1400 K in 9 ps and then to 100 K, and relaxed it. r²SCAN at 500 eV (PAW, Γ point, dipole correction) then relaxed it for up to 12 steps, towards 0.12 eV/Å. Atoms tagged 0 stayed where the potentials put them, and those tagged 2 moved as one body. The undoped stacks' and crystalline oxides' values were calculated beforehand in the DFT code, with the same PAW files. A threshold shift is the vacuum step of a blank, which is the same stack with a layer of HfO₂, less this stack's.", "check_against_measurements": "This method missed its check: for six elements, differences between mean shifts were 0.32 V off, where 0.25 was allowed and predicting no change gives 0.44. That supports a large change's direction, and not its size. The other quantities are unchecked. No measured shift was compared for Li.", "limits": "There is no silicon channel, gate metal or fixed charge, and the layer was put at the interface by hand. The potentials have no explicit long-range electrostatics. PET-MAD's energies favour large dipoles more than r²SCAN's do, so it probably exaggerates differences between layers. The slab's free faces can set its gap. The melt's height is fixed by an assumed volume for each oxide, which the added thickness mostly repeats.", "note": "This is one small glass. Its step scatters from glass to glass by 0.6 to 1.2 V, depending on the layer, so only the mean of many is a prediction. A state's shares are as the DFT code divides it among the atoms, and another division would give other shares.", "zero_of_the_shifts": "The blank only adds HfO₂ to HfO₂, which should shift nothing, yet its vacuum step lies 0.26 ± 0.05 V from that of the stack with no layer, for an unknown cause. So the zero of these shifts is unsure by about that much, and those from the blank were mostly more negative than the measured ones.", "threshold_shift_of_all_cells_V": {"mean": -0.584, "standard_error": 0.069, "cells": 128, "mean_from_the_stack_with_no_layer": -0.319}, "r2SCAN": {"vacuum_step_hafnia_less_silica_eV": 1.037, "slab_gap_eV": 3.206, "highest_filled_state_shares": {"O": 0.95, "Si": 0.0, "Hf": 0.05, "Li": 0.0, "Ta": 0.0}, "lowest_empty_state_shares": {"O": 0.69, "Si": 0.29, "Hf": 0.0, "Li": 0.02, "Ta": 0.0}, "threshold_shift_V": -1.833, "largest_force_left_eV_per_angstrom": 0.047, "dopants": {"Li": {"effective_coordination_number": 2.79, "oxygen_bond_angstrom": 1.929, "share_of_its_oxygens_on_Si": 0.4, "share_of_its_oxygens_on_Hf": 0.4}, "Ta": {"effective_coordination_number": 4.9, "oxygen_bond_angstrom": 1.929, "share_of_its_oxygens_on_Si": 0.1, "share_of_its_oxygens_on_Hf": 0.86}}, "Si_O_Si_bridges": 46, "oxygens_on_one_Si": 4, "O_O_bonds": 0}, "structure_from_the_learned_potentials": {"cell_angstrom": [10.5, 10.5, 29.0], "elements": "O Si O O Si O O O Si O O O Si Si O O Si O O Si Si Si O O O O O O O Si Si O O Si O Si Si O Si O O O O O O O Si O O Si O Si O Si O Si O O O Si O O O Si O O Si Si O O O O O O Hf O O Hf O Hf O Hf O O Hf O O O O O O Hf O O Hf Hf O O Hf O Hf O O O O O O Hf Hf Hf O Hf O Hf Hf O Hf O O O O Hf O O O Hf Hf O O Hf O O O Hf O O Hf O O O Hf O O O O Li Ta O O O O O O O Ta O Ta Li Li Ta O O Li O", "tags": "11101001111001111000000001101101110011010000100011111010011010010000101122212222121121212211212111112211211111222112112211221221122212111222122111111111111111111111", "positions_angstrom": [[0.114, 8.68, 12.524], [9.581, 9.867, 12.181], [5.995, 6.204, 9.348], [5.727, 4.44, 7.585], [4.377, 8.321, 12.052], [9.86, 3.636, 6.185], [4.069, 10.345, 7.924], [7.819, 7.855, 10.856], [0.77, 1.8, 12.117], [6.854, 3.849, 9.911], [4.317, 7.578, 13.501], [3.89, 1.062, 5.582], [5.192, 7.603, 6.37], [5.512, 2.199, 11.187], [1.016, 4.73, 10.264], [3.203, 5.709, 9.337], [1.603, 6.074, 9.528], [2.062, 2.992, 5.934], [9.553, 6.292, 6.343], [6.739, 4.906, 8.743], [4.602, 10.347, 6.379], [10.162, 10.208, 6.811], [0.714, 2.523, 8.122], [4.682, 3.587, 5.497], [3.867, 2.398, 7.84], [8.18, 9.532, 12.93], [2.231, 1.275, 12.548], [0.279, 1.008, 6.014], [8.837, 2.122, 9.456], [8.537, 8.708, 9.658], [3.622, 2.554, 6.22], [1.334, 7.299, 10.559], [8.606, 5.144, 17.846], [7.241, 8.304, 12.331], [6.201, 0.14, 6.546], [4.479, 6.776, 9.213], [0.786, 7.283, 12.114], [0.652, 1.638, 10.513], [4.22, 1.172, 8.866], [3.146, 0.914, 10.076], [7.399, 4.626, 5.609], [4.439, 8.884, 5.672], [8.222, 4.952, 8.056], [5.248, 6.187, 5.575], [5.565, 1.568, 9.641], [1.017, 6.368, 8.051], [5.783, 4.693, 5.993], [9.318, 7.638, 8.679], [10.295, 5.997, 12.217], [0.0, 4.543, 11.571], [3.207, 9.446, 11.972], [3.342, 0.514, 11.651], [7.456, 1.433, 15.853], [8.778, 4.847, 6.51], [5.828, 9.054, 12.067], [7.301, 9.563, 7.049], [8.658, 9.953, 6.27], [0.666, 3.374, 12.474], [1.932, 7.023, 13.174], [10.303, 7.266, 7.435], [7.114, 2.142, 11.636], [10.142, 0.188, 8.365], [4.367, 7.405, 7.74], [8.031, 2.969, 10.566], [7.586, 9.566, 8.652], [0.325, 8.695, 6.781], [10.347, 1.604, 9.133], [0.586, 2.57, 6.506], [9.043, 4.009, 11.225], [6.732, 8.081, 6.647], [9.369, 9.797, 10.568], [4.282, 7.599, 10.591], [8.834, 9.385, 21.488], [5.334, 6.662, 21.687], [1.835, 8.136, 23.073], [3.825, 8.318, 18.879], [3.576, 1.741, 23.497], [0.081, 0.3, 21.967], [5.327, 4.133, 21.491], [0.081, 5.549, 21.974], [6.792, 8.16, 19.12], [5.336, 8.136, 23.078], [7.017, 5.497, 19.859], [10.093, 0.479, 15.765], [7.082, 0.298, 21.974], [5.436, 5.69, 17.889], [7.08, 1.738, 23.502], [3.864, 2.877, 19.352], [0.084, 9.432, 23.44], [1.832, 6.662, 21.685], [6.951, 7.182, 16.375], [9.406, 2.504, 15.768], [1.831, 1.412, 21.681], [1.766, 0.038, 17.866], [8.828, 2.885, 23.078], [5.723, 6.727, 14.901], [3.822, 5.494, 19.862], [7.051, 7.164, 13.418], [0.088, 6.068, 17.802], [0.445, 2.607, 19.433], [1.828, 2.884, 23.074], [7.087, 9.432, 23.45], [2.29, 9.474, 15.03], [3.901, 7.11, 16.044], [3.584, 6.992, 23.497], [0.933, 2.392, 15.005], [0.001, 4.406, 16.289], [5.452, 4.054, 19.314], [9.199, 3.657, 19.392], [3.49, 6.443, 18.214], [0.081, 1.737, 23.498], [3.582, 5.549, 21.972], [8.833, 6.663, 21.686], [1.875, 9.186, 19.369], [1.492, 0.591, 15.959], [8.831, 1.415, 21.685], [2.248, 1.89, 19.038], [0.06, 10.005, 19.818], [3.586, 9.434, 23.449], [0.085, 6.99, 23.501], [8.388, 10.305, 17.76], [8.698, 9.26, 19.322], [5.339, 9.383, 21.492], [5.332, 1.411, 21.688], [8.099, 3.593, 14.748], [8.835, 8.136, 23.075], [7.081, 5.548, 21.975], [9.148, 7.543, 18.283], [3.385, 0.178, 19.873], [3.581, 0.298, 21.971], [7.072, 4.18, 23.452], [1.838, 9.383, 21.488], [1.009, 7.08, 15.955], [5.328, 2.886, 23.077], [7.104, 0.129, 19.889], [5.18, 2.21, 14.385], [5.292, 9.62, 19.33], [8.823, 4.135, 21.494], [7.086, 6.988, 23.503], [1.829, 4.133, 21.491], [7.132, 1.402, 18.022], [0.074, 4.18, 23.448], [3.577, 4.183, 23.449], [1.502, 7.38, 18.62], [5.455, 0.302, 17.831], [5.979, 0.739, 13.596], [7.282, 6.515, 18.17], [2.12, 5.082, 17.522], [10.411, 5.309, 19.666], [4.559, 3.442, 11.439], [2.786, 4.637, 14.68], [8.969, 2.519, 17.673], [5.625, 4.828, 14.782], [5.93, 3.112, 17.285], [6.357, 3.123, 15.427], [7.188, 2.863, 19.521], [2.41, 7.608, 14.94], [8.457, 10.156, 15.965], [4.192, 3.78, 13.52], [1.829, 3.889, 16.001], [4.844, 0.956, 12.06], [2.43, 2.29, 16.992], [3.279, 3.957, 10.269], [10.103, 0.818, 12.693]]}, "structure_after_r2SCAN": {"cell_angstrom": [10.5, 10.5, 29.0], "elements": "O Si O O Si O O O Si O O O Si Si O O Si O O Si Si Si O O O O O O O Si Si O O Si O Si Si O Si O O O O O O O Si O O Si O Si O Si O Si O O O Si O O O Si O O Si Si O O O O O O Hf O O Hf O Hf O Hf O O Hf O O O O O O Hf O O Hf Hf O O Hf O Hf O O O O O O Hf Hf Hf O Hf O Hf Hf O Hf O O O O Hf O O O Hf Hf O O Hf O O O Hf O O Hf O O O Hf O O O O Li Ta O O O O O O O Ta O Ta Li Li Ta O O Li O", "tags": "11101001111001111000000001101101110011010000100011111010011010010000101122212222121121212211212111112211211111222112112211221221122212111222122111111111111111111111", "positions_angstrom": [[0.253, 8.647, 12.548], [9.693, 9.807, 12.189], [5.996, 6.201, 9.326], [5.727, 4.44, 7.585], [4.505, 8.185, 12.085], [9.86, 3.636, 6.185], [4.069, 10.345, 7.924], [7.833, 7.838, 10.803], [0.854, 1.748, 12.112], [6.898, 3.878, 9.932], [4.575, 7.195, 13.363], [3.89, 1.062, 5.582], [5.192, 7.603, 6.37], [5.578, 2.122, 11.187], [1.044, 4.728, 10.29], [3.21, 5.723, 9.386], [1.6, 6.066, 9.527], [2.062, 2.992, 5.934], [9.553, 6.292, 6.343], [6.739, 4.906, 8.743], [4.602, 10.347, 6.379], [10.162, 10.208, 6.811], [0.714, 2.523, 8.122], [4.682, 3.587, 5.497], [3.867, 2.398, 7.84], [8.292, 9.442, 12.92], [2.297, 1.137, 12.452], [0.279, 1.008, 6.014], [8.845, 2.15, 9.399], [8.563, 8.718, 9.651], [3.622, 2.554, 6.22], [1.292, 7.315, 10.503], [9.205, 4.72, 17.62], [7.365, 8.199, 12.328], [6.201, 0.14, 6.546], [4.479, 6.776, 9.213], [0.885, 7.237, 12.101], [0.656, 1.622, 10.504], [4.22, 1.172, 8.866], [3.17, 0.782, 10.049], [7.399, 4.626, 5.609], [4.439, 8.884, 5.672], [8.222, 4.952, 8.056], [5.248, 6.187, 5.575], [5.573, 1.595, 9.603], [1.017, 6.368, 8.051], [5.783, 4.693, 5.993], [9.318, 7.638, 8.679], [10.355, 5.976, 12.252], [0.047, 4.514, 11.614], [3.337, 9.321, 12.054], [3.419, 0.362, 11.607], [8.05, 1.024, 15.61], [8.778, 4.847, 6.51], [5.937, 8.973, 12.198], [7.301, 9.563, 7.049], [8.658, 9.953, 6.27], [0.777, 3.333, 12.46], [2.156, 6.862, 12.957], [10.303, 7.266, 7.435], [7.189, 2.054, 11.564], [10.142, 0.188, 8.365], [4.367, 7.405, 7.74], [8.07, 2.97, 10.554], [7.586, 9.566, 8.652], [0.325, 8.695, 6.781], [10.347, 1.604, 9.133], [0.586, 2.57, 6.506], [9.102, 3.963, 11.248], [6.732, 8.081, 6.647], [9.446, 9.748, 10.576], [4.377, 7.649, 10.55], [9.48, 8.909, 21.253], [5.981, 6.186, 21.453], [2.482, 7.661, 22.838], [4.455, 7.866, 18.682], [4.223, 1.265, 23.262], [0.728, -0.176, 21.732], [5.974, 3.657, 21.256], [0.728, 5.073, 21.739], [7.419, 7.73, 18.905], [5.983, 7.66, 22.843], [7.634, 5.051, 19.616], [10.69, 0.079, 15.534], [7.729, -0.178, 21.74], [6.031, 5.265, 17.648], [7.727, 1.262, 23.267], [4.496, 2.414, 19.084], [0.731, 8.956, 23.206], [2.479, 6.186, 21.45], [7.505, 6.797, 16.172], [9.981, 2.1, 15.542], [2.477, 0.937, 21.446], [2.388, -0.367, 17.645], [9.475, 2.409, 22.843], [6.154, 6.34, 14.856], [4.456, 5.019, 19.635], [7.306, 6.975, 13.308], [0.658, 5.654, 17.617], [1.036, 2.159, 19.19], [2.475, 2.408, 22.84], [7.734, 8.956, 23.216], [2.786, 8.994, 14.907], [4.374, 6.711, 15.908], [4.23, 6.516, 23.262], [1.506, 2.029, 14.768], [0.56, 3.985, 16.094], [6.065, 3.606, 19.081], [9.802, 3.213, 19.172], [4.073, 6.007, 18.036], [0.727, 1.261, 23.263], [4.229, 5.073, 21.737], [9.48, 6.187, 21.452], [2.515, 8.756, 19.146], [2.076, 0.196, 15.764], [9.478, 0.939, 21.45], [2.854, 1.46, 18.825], [0.699, 9.568, 19.582], [4.233, 8.958, 23.214], [0.732, 6.514, 23.267], [9.035, 9.883, 17.52], [9.332, 8.84, 19.087], [5.986, 8.907, 21.257], [5.979, 0.935, 21.453], [8.68, 3.202, 14.507], [9.482, 7.66, 22.84], [7.728, 5.072, 21.741], [9.742, 7.113, 18.072], [4.031, -0.266, 19.629], [4.228, -0.177, 21.736], [7.718, 3.704, 23.217], [2.485, 8.908, 21.253], [1.437, 6.636, 15.778], [5.975, 2.41, 22.842], [7.738, -0.305, 19.642], [5.698, 1.859, 14.196], [5.914, 9.18, 19.105], [9.469, 3.659, 21.259], [7.732, 6.512, 23.268], [2.475, 3.657, 21.256], [7.748, 0.949, 17.805], [0.72, 3.704, 23.213], [4.224, 3.708, 23.214], [2.114, 6.958, 18.401], [6.107, -0.187, 17.564], [6.256, 0.322, 13.302], [7.881, 6.09, 17.962], [2.698, 4.648, 17.327], [11.025, 4.856, 19.452], [4.695, 3.381, 11.55], [3.221, 4.513, 14.492], [9.559, 2.093, 17.434], [6.193, 4.446, 14.637], [6.551, 2.697, 17.063], [6.956, 2.696, 15.215], [7.798, 2.412, 19.296], [2.852, 7.132, 14.772], [9.036, 9.765, 15.726], [4.725, 3.61, 13.551], [2.363, 3.531, 15.788], [4.92, 0.827, 11.953], [2.977, 1.914, 16.763], [3.287, 4.219, 10.837], [10.168, 0.781, 12.686]]}, "run_times": ["melt and quench of 2 cells with the learned potential PET-MAD, 64 runs (164 atoms): 1,994 to 6,087 s each on 4 vCPUs (AMD EPYC, Intel Xeon).", "r²SCAN relaxation, 128 runs (164 atoms): 133 to 857 s each on 16 vCPUs (AMD EPYC, Intel Xeon).", "HSE06 single point, 4 runs (164 atoms): 592 to 781 s each on 16 vCPUs (AMD EPYC, Intel Xeon)."]}